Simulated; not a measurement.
{"formula": "AgVP2S6", "space_group": "P2/c", "property": "vacancy", "of": {"defect": "V vacancy", "charge": 0}, "method": {"name": "r²SCAN+rVV10 supercell, relaxed in a fixed cell", "program": "dft", "known_error": "In 25 pure metals the vacancy's energy was 0.3 eV from the measured one on average and up to 1.1 eV off, and five vacancies other than O's in compounds with a gap were 0.2 to 1.1 eV too low; no alloy or metallic compound was checked, and of magnetic compounds only two oxides, whose O vacancies were 0.3 and 0.9 eV too high."}, "notes": ["It is in an antiferromagnetic supercell of 60 atoms that repeats every 10.2 Å.", "In the compound the chemical potential of V is at most its element's, and wherever it is lower, the vacancy costs less by as much.", "Only the neutral defect was calculated, though in a crystal with a gap a charged one may cost less.", "The remaining notes are on the crystal's structure and ground state.", "Without a U, the gap in r²SCAN+rVV10 of a compound with moments on an open d shell can be several times too narrow.", "r²SCAN+rVV10 can choose the wrong magnetic order, or give one to a crystal that really has none."], "caution": "The crystal's structure or ground state is in some doubt; see the notes after the results.", "structure": {"cell": {"a": 6.768, "b": 10.647, "c": 5.929, "beta": 106.64}, "sites": [["Ag", "2e", 0, 0.0642, 0.25], ["V", "2e", 0, 0.4183, 0.25], ["P", "4g", 0.1705, 0.2529, 0.8004], ["S", "4g", 0.2284, 0.421, 0.9911], ["S", "4g", 0.2402, 0.2694, 0.4883], ["S", "4g", 0.2826, 0.1023, 0.9852]], "relaxed_in": "r²SCAN+rVV10", "starting_structure": "a measured one from the Crystallography Open Database"}, "values": {"formation_energy_with_its_atom_put_in_its_element_eV": 4.65, "the_same_with_no_atom_moved_eV": 5.33, "element_as": "bcc V (space group Im-3m)", "change_of_net_moment_muB": 1.0}, "ground_state": {"method": "r²SCAN+rVV10", "program": "dft", "energy_above_hull_meV_per_atom": 0, "magnetic_order": "antiferromagnetic"}, "notes_on_the_results": {"notes": ["Relaxing moves the nearest atoms: 6 S by 0.14 Å outwards on average.", "The crystal's gap in r²SCAN+rVV10 is 0.45 eV, and the vacancy leaves 1.0 electrons in it, about 0.1 eV above the valence band, and 3.0 empty states in it, about 0.2 eV above the valence band.", "A learned potential (PET-OMat) gave DFT its first guess. It also pushed the atoms around this vacancy to look for other minima, and the lowest that it reached in that way led DFT to a higher form. Nine further starting structures for DFT had a new bond or two between the vacancy's anions, or one anion moved into the empty site. Those gave no clearly lower form. Also relaxed: the same site from a pushed guess, 0.62 eV higher (its largest move is V's 1.72 Å and its shortest new contact is S–V at 2.49 Å); the same site from a starting structure with an anion in the empty site, 0.92 eV higher (its largest move is S's 2.08 Å, its shortest new contact is S–S at 2.07 Å and its highest filled level lies about 0.2 eV above the valence band); the same site from a starting structure with an anion in the empty site, 1.12 eV higher (its largest move is S's 2.23 Å, its shortest new contact is S–S at 2.09 Å and its highest filled level lies about 0.1 eV above the valence band); the same site from a starting structure with an anion in the empty site, 1.44 eV higher.", "The remaining notes are on the crystal's structure and ground state.", "Against the structure on which the magnetic orders were first compared, the lowest one's relaxation strains the crystal by up to 1.6% and shifts atoms by up to 0.13 Å."]}, "run_times": {"this_property": ["The learned potential PET-OMat, relaxations of a supercell with a vacancy (59 atoms, 1 defect position): 45 s on 16 vCPUs (AMD EPYC).", "r²SCAN+rVV10 relaxation in a fixed cell, 12 runs (12 k-points, spin-polarised): from 79 s (60 atoms, 5 steps) to 4.4 min (59 atoms, 15 steps) on 16 vCPUs (AMD EPYC), summing to 36 min.", "r²SCAN+rVV10 single point, 14 runs (spin-polarised): from 16 s (20 atoms, 36 k-points) to 2.0 min (59 atoms, 36 k-points) on 16 vCPUs (AMD EPYC), summing to 18 min.", "Together these used 14 vCPU-hours.", "Its runs, timed or not, include those on the perfect crystal, but not any shared ones behind its element's energy."]}}